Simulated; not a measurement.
{"formula": "Y4PtCu3", "space_group": "Pmm2", "property": "plasma frequency and Fermi velocity", "method": {"name": "r²SCAN", "program": "The DFT code and BoltzTraP2 26.3.1", "known_error": "In our tests on 28 metals, its plasma frequencies missed the measured ones by 13% in the median and were mostly too high, most of all in the magnets Fe and FeSn, at 1.7 and 2.6 times the measured."}, "notes": ["BoltzTraP2 interpolated the bands from 536 irreducible k-points. The sums over the Fermi surface are at 300 K, without spin–orbit coupling. The plasma frequency is Drude's, unscreened. All electrons are taken to have one mean free path λ, which isn't calculated. Correlations that make electrons heavier are left out."], "structure": {"cell": {"a": 3.774, "b": 4.459, "c": 10.334}, "sites": [["Y", "1a", 0, 0, 0], ["Y", "1b", 0, 0.5, 0.2786], ["Y", "1c", 0.5, 0, 0.5029], ["Y", "1d", 0.5, 0.5, 0.7785], ["Pt", "1a", 0, 0, 0.7179], ["Cu", "1b", 0, 0.5, 0.5628], ["Cu", "1c", 0.5, 0, 0.2094], ["Cu", "1d", 0.5, 0.5, 0.0703]], "relaxed_in": "r²SCAN", "starting_structure": "a calculated one from the Alexandria database"}, "values": {"plasma_frequency_eV": 3.71, "rms_fermi_velocity_1e5_m_per_s": 4.07, "resistivity_times_mean_free_path_1e-16_ohm_m2": 15.5, "lowest_plasma_frequency_eV": 2.68, "highest_plasma_frequency_eV": 4.19, "resistivity_times_mean_free_path_along_best_axis_1e-16_ohm_m2": 12.0, "resistivity_times_mean_free_path_along_worst_axis_1e-16_ohm_m2": 29.9}, "ground_state": {"method": "r²SCAN", "program": "dft", "energy_above_hull_meV_per_atom": 8, "magnetic_order": "none"}, "notes_on_the_results": {"notes": ["The plasma frequency is 4.19 eV along b, 4.07 along a and 2.68 along c, with a root mean square of 3.71. On their own k-mesh, these sums have 0.69 states per eV and atom at the Fermi level.", "The resistivity times λ is 12.0 × 10⁻¹⁶ Ω m² along b, 13.0 along a and 29.9 along c, with a harmonic mean of 15.5."]}, "run_times": {"this_property": ["r²SCAN single point with band energies (8 atoms, 252 k-points, bands at 90 k-points): 33 s on 4 vCPUs (AMD EPYC).", "r²SCAN single point with band energies, 4 runs (8 atoms, 252 k-points): from 12 s (bands at 210 k-points) to 20 s (bands at 320 k-points) on 16 vCPUs (AMD EPYC), summing to 67 s.", "BoltzTraP2, band interpolation and Boltzmann transport, 3 runs (8 atoms, 8 bands): from 5 s (90 irreducible k-points) to 7 s (536 irreducible k-points) on 4 vCPUs (AMD EPYC), summing to 18 s.", "Together these used 21 vCPU-minutes."]}}